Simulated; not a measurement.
{"formula": "Y5Al", "space_group": "P4/mmm", "property": "plasma frequency and Fermi velocity", "method": {"name": "r²SCAN", "program": "The DFT code and BoltzTraP2 26.3.1", "known_error": "In our tests on 28 metals, its plasma frequencies missed the measured ones by 13% in the median and were mostly too high, most of all in the magnets Fe and FeSn, at 1.7 and 2.6 times the measured."}, "notes": ["BoltzTraP2 interpolated the bands from 450 irreducible k-points. The sums over the Fermi surface are at 300 K, without spin–orbit coupling. The plasma frequency is Drude's, unscreened. All electrons are taken to have one mean free path λ, which isn't calculated. Correlations that make electrons heavier are left out.", "These are the figures of the magnetic order that is given, and can change much with that order.", "The remaining notes are on the crystal's structure and ground state.", "r²SCAN can give a metal moments that are too large, or that the real one lacks, and can choose the wrong order."], "structure": {"cell": {"a": 3.691, "c": 13.343}, "sites": [["Y", "1a", 0, 0, 0], ["Y", "2g", 0, 0, 0.3657], ["Y", "2h", 0.5, 0.5, 0.1863], ["Al", "1d", 0.5, 0.5, 0.5]], "relaxed_in": "r²SCAN", "starting_structure": "a calculated one from the Alexandria database"}, "values": {"plasma_frequency_eV": 2.58, "rms_fermi_velocity_1e5_m_per_s": 3.23, "resistivity_times_mean_free_path_1e-16_ohm_m2": 25.4, "lowest_plasma_frequency_eV": 0.95, "highest_plasma_frequency_eV": 3.09, "resistivity_times_mean_free_path_along_best_axis_1e-16_ohm_m2": 17.8, "resistivity_times_mean_free_path_along_worst_axis_1e-16_ohm_m2": 175}, "ground_state": {"method": "r²SCAN", "program": "dft", "energy_above_hull_meV_per_atom": 49, "magnetic_order": "antiferromagnetic"}, "notes_on_the_results": {"notes": ["The plasma frequency is 3.09 eV in the ab plane and 0.95 along c, with a root mean square of 2.58. On their own k-mesh, these sums have 0.74 states per eV and atom at the Fermi level.", "The resistivity times λ is 17.8 × 10⁻¹⁶ Ω m² in the ab plane and 175 along c, with a harmonic mean of 25.4."]}, "run_times": {"this_property": ["r²SCAN single point with band energies, 7 runs (12 atoms, 242 k-points, spin-polarised): from 19 s (bands at 36 k-points) to 63 s (bands at 320 k-points) on 16 vCPUs (AMD EPYC), summing to 4.8 min.", "BoltzTraP2, band interpolation and Boltzmann transport, 4 runs (12 atoms, 22 bands): from 3 s (84 irreducible k-points) to 6 s (450 irreducible k-points) on 4 vCPUs (AMD EPYC), summing to 17 s.", "Together these used 78 vCPU-minutes."]}}